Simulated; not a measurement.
{"formula": "Rb2NaBAs2", "space_group": "C2/m", "property": "effective masses", "method": {"name": "r²SCAN+rVV10 without spin–orbit coupling or phonons, as the bare bands' conductivity masses, averaged over each edge's carriers at 300 K", "program": "The DFT code and BoltzTraP2 26.3.1", "known_error": "In our tests against HSE06 with spin–orbit coupling, r²SCAN's mean masses were 8% off for the electrons of 12 semiconductors and 13% off for the holes of nine, which were mostly too light."}, "notes": ["A carrier's mass is the harmonic mean over directions.", "The distance to the next band is the least at one k-point, among the states within 0.1 eV of the edge.", "Coordinates of k are in the reciprocal axes of the conventional cell.", "The remaining notes are on the crystal's structure and ground state.", "The gap in r²SCAN+rVV10 is typically 20 to 30% too narrow, by our tests."], "structure": {"cell": {"a": 12.77, "b": 5.239, "c": 12.745, "beta": 120.02}, "sites": [["Rb", "4i", 0.3222, 0, 0.4061], ["Rb", "4i", 0.4904, 0, 0.8268], ["Na", "4i", 0.2067, 0, 0.8706], ["B", "2a", 0, 0, 0], ["B", "2c", 0, 0, 0.5], ["As", "4i", 0.0215, 0, 0.3653], ["As", "4i", 0.169, 0, 0.0863]], "relaxed_in": "r²SCAN+rVV10", "starting_structure": "a calculated one from the Alexandria database"}, "values": {"electron_mass_mₑ": 0.6, "electron_masses_by_direction_mₑ": {"normal to the bc plane": 0.46, "along b": 0.6, "along c": 0.87}, "electron_density_of_states_mass_mₑ": 0.59, "effective_density_of_conduction_states_at_300_K_per_cm3": 1.1e+19, "conduction_bottom_at": "Γ", "distance_to_the_next_conduction_band_eV": 0.5, "hole_mass_mₑ": 1.9, "hole_masses_by_direction_mₑ": {"along b": 0.86, "at 6° from [101]": 2.9, "at 6° from [10−1]": 11}, "hole_density_of_states_mass_mₑ": 2.4, "effective_density_of_valence_states_at_300_K_per_cm3": 9.3e+19, "valence_top_at": "zone-boundary point k = (1, 0, 0)", "distance_to_the_next_valence_band_eV": 0.07}, "ground_state": {"method": "r²SCAN+rVV10", "program": "dft", "energy_above_hull_meV_per_atom": 18, "magnetic_order": "none"}, "run_times": {"this_property": ["r²SCAN+rVV10 single point with band energies, 5 runs (12 atoms, 30 k-points): from 12 s (bands at 51 k-points) to 32 s (bands at 289 k-points) on 16 vCPUs (Intel Xeon), summing to 2.0 min.", "BoltzTraP2, band interpolation and Boltzmann transport (12 atoms, 6 bands, 560 irreducible k-points): 4 s on 4 vCPUs (AMD EPYC).", "Together these used 33 vCPU-minutes."]}}